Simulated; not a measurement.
{"formula": "C19H16N4O", "space_group": "Cc", "property": "electric field gradients and quadrupole couplings", "method": {"name": "r²SCAN+rVV10", "program": "dft", "known_error": "In our tests on 74 crystals, 83 quadrupole couplings of various elements lay typically 10% from the measured ones, and within 25% four times in five, though small ones can be far off."}, "notes": ["The gradients are for atoms at rest. Vzz is the tensor's principal value of largest size. A coupling is the size of eQVzz/h, for the isotope's tabulated quadrupole moment Q (Stone, IAEA, INDC(NDS)-0833, 2021). A site's number counts its element's sites in the structure's order.", "Our tests had no ²H, and no ¹⁴N in a molecule. Where water or a CH₃, NH₃ or NH₄ group turns, a measured coupling is an average, and can be far smaller.", "The remaining notes are on the crystal's structure and ground state.", "In a crystal of molecules, the gap in r²SCAN+rVV10 was typically 35 to 45% narrower than by G₀W₀ in our tests."], "caution": "Some of these results are doubtful; see the notes after them.", "values": {"sites": {"C1": {"Vzz_1e21_V_per_m2": -2.41, "asymmetry": 0.1}, "C2": {"Vzz_1e21_V_per_m2": 1.96, "asymmetry": 0.5}, "C3": {"Vzz_1e21_V_per_m2": 2.88, "asymmetry": 0.16}, "C4": {"Vzz_1e21_V_per_m2": -2.72, "asymmetry": 0.56}, "C5": {"Vzz_1e21_V_per_m2": 1.82, "asymmetry": 0.36}, "C6": {"Vzz_1e21_V_per_m2": 0.91, "asymmetry": 0.56}, "C7": {"Vzz_1e21_V_per_m2": 2.6, "asymmetry": 0.15}, "C8": {"Vzz_1e21_V_per_m2": -2.57, "asymmetry": 0.08}, "C9": {"Vzz_1e21_V_per_m2": 2.79, "asymmetry": 0.42}, "C10": {"Vzz_1e21_V_per_m2": 2.41, "asymmetry": 0.15}, "C11": {"Vzz_1e21_V_per_m2": 2.38, "asymmetry": 0.24}, "C12": {"Vzz_1e21_V_per_m2": 2.47, "asymmetry": 0.13}, "C13": {"Vzz_1e21_V_per_m2": 3.22, "asymmetry": 0.55}, "C14": {"Vzz_1e21_V_per_m2": 2.18, "asymmetry": 0.3}, "C15": {"Vzz_1e21_V_per_m2": 2.54, "asymmetry": 0.11}, "C16": {"Vzz_1e21_V_per_m2": -0.82, "asymmetry": 0.9}, "C17": {"Vzz_1e21_V_per_m2": -2.64, "asymmetry": 0.05}, "C18": {"Vzz_1e21_V_per_m2": 2.55, "asymmetry": 0.13}, "C19": {"Vzz_1e21_V_per_m2": -0.82, "asymmetry": 0.17}, "H1": {"Vzz_1e21_V_per_m2": 2.85, "asymmetry": 0.06, "isotope": "2H", "quadrupole_coupling_size_MHz": 0.197, "highest_NQR_line_MHz": 0.151}, "H2": {"Vzz_1e21_V_per_m2": 2.86, "asymmetry": 0.08, "isotope": "2H", "quadrupole_coupling_size_MHz": 0.198, "highest_NQR_line_MHz": 0.152}, "H3": {"Vzz_1e21_V_per_m2": 2.95, "asymmetry": 0.05, "isotope": "2H", "quadrupole_coupling_size_MHz": 0.204, "highest_NQR_line_MHz": 0.155}, "H4": {"Vzz_1e21_V_per_m2": 3.59, "asymmetry": 0.15, "isotope": "2H", "quadrupole_coupling_size_MHz": 0.248, "highest_NQR_line_MHz": 0.195}, "H5": {"Vzz_1e21_V_per_m2": 2.57, "asymmetry": 0.09, "isotope": "2H", "quadrupole_coupling_size_MHz": 0.177, "highest_NQR_line_MHz": 0.137}, "H6": {"Vzz_1e21_V_per_m2": 2.93, "asymmetry": 0.07, "isotope": "2H", "quadrupole_coupling_size_MHz": 0.202, "highest_NQR_line_MHz": 0.155}, "H7": {"Vzz_1e21_V_per_m2": 2.59, "asymmetry": 0.27, "isotope": "2H", "quadrupole_coupling_size_MHz": 0.179, "highest_NQR_line_MHz": 0.146}, "H8": {"Vzz_1e21_V_per_m2": 2.91, "asymmetry": 0.07, "isotope": "2H", "quadrupole_coupling_size_MHz": 0.201, "highest_NQR_line_MHz": 0.155}, "H9": {"Vzz_1e21_V_per_m2": 2.9, "asymmetry": 0.07, "isotope": "2H", "quadrupole_coupling_size_MHz": 0.201, "highest_NQR_line_MHz": 0.154}, "H10": {"Vzz_1e21_V_per_m2": 2.89, "asymmetry": 0.06, "isotope": "2H", "quadrupole_coupling_size_MHz": 0.2, "highest_NQR_line_MHz": 0.153}, "H11": {"Vzz_1e21_V_per_m2": 2.9, "asymmetry": 0.07, "isotope": "2H", "quadrupole_coupling_size_MHz": 0.201, "highest_NQR_line_MHz": 0.154}, "H12": {"Vzz_1e21_V_per_m2": 2.68, "asymmetry": 0.03, "isotope": "2H", "quadrupole_coupling_size_MHz": 0.185, "highest_NQR_line_MHz": 0.14}, "H13": {"Vzz_1e21_V_per_m2": 2.71, "asymmetry": 0.03, "isotope": "2H", "quadrupole_coupling_size_MHz": 0.187, "highest_NQR_line_MHz": 0.142}, "H14": {"Vzz_1e21_V_per_m2": 2.68, "asymmetry": 0.2, "isotope": "2H", "quadrupole_coupling_size_MHz": 0.186, "highest_NQR_line_MHz": 0.148}, "H15": {"Vzz_1e21_V_per_m2": 2.86, "asymmetry": 0.07, "isotope": "2H", "quadrupole_coupling_size_MHz": 0.197, "highest_NQR_line_MHz": 0.151}, "H16": {"Vzz_1e21_V_per_m2": 2.97, "asymmetry": 0.09, "isotope": "2H", "quadrupole_coupling_size_MHz": 0.205, "highest_NQR_line_MHz": 0.159}, "O": {"Vzz_1e21_V_per_m2": -12.8, "asymmetry": 0.63, "isotope": "17O", "quadrupole_coupling_size_MHz": 7.94, "highest_NQR_line_MHz": 2.23}, "N1": {"Vzz_1e21_V_per_m2": -6.68, "asymmetry": 0.12, "Vzz_axis": "at 88° to the line to its nearest atom, an H", "isotope": "14N", "quadrupole_coupling_size_MHz": 3.3, "highest_NQR_line_MHz": 2.57}, "N2": {"Vzz_1e21_V_per_m2": -9.54, "asymmetry": 0.7, "Vzz_axis": "at 39° to its shortest bond (to C)", "isotope": "14N", "quadrupole_coupling_size_MHz": 4.71, "highest_NQR_line_MHz": 4.36}, "N3": {"Vzz_1e21_V_per_m2": -6.98, "asymmetry": 0.89, "Vzz_axis": "at 89° to the line to its nearest atom, an H", "isotope": "14N", "quadrupole_coupling_size_MHz": 3.45, "highest_NQR_line_MHz": 3.35}, "N4": {"Vzz_1e21_V_per_m2": -4.76, "asymmetry": 0.56, "Vzz_axis": "at 89° to the line to its nearest atom, an H", "isotope": "14N", "quadrupole_coupling_size_MHz": 2.35, "highest_NQR_line_MHz": 2.09}}}, "structure": {"cell": {"a": 13.809, "b": 14.452, "c": 7.975, "beta": 101.12}, "sites": [["C", "4a", 0, 0.0185, 0], ["C", "4a", 0.0061, 0.3452, 0.0685], ["C", "4a", 0.0144, 0.4095, 0.9413], ["C", "4a", 0.0147, 0.2523, 0.2993], ["C", "4a", 0.0607, 0.1061, 0.6534], ["C", "4a", 0.0598, 0.328, 0.2392], ["C", "4a", 0.0811, 0.1886, 0.7456], ["C", "4a", 0.1397, 0.0454, 0.6394], ["C", "4a", 0.1375, 0.3779, 0.344], ["C", "4a", 0.1783, 0.2088, 0.8192], ["C", "4a", 0.2373, 0.0661, 0.7111], ["C", "4a", 0.2555, 0.1484, 0.8013], ["C", "4a", 0.3029, 0.4386, 0.885], ["C", "4a", 0.3592, 0.223, 0.3867], ["C", "4a", 0.3688, 0.1579, 0.2629], ["C", "4a", 0.3696, 0.3978, 0.0399], ["C", "4a", 0.4292, 0.2213, 0.5375], ["C", "4a", 0.4461, 0.0932, 0.2889], ["C", "4a", 0.4722, 0.4361, 0.0621], ["H", "4a", 0.0226, 0.2364, 0.7592], ["H", "4a", 0.0341, 0.218, 0.4214], ["H", "4a", 0.0732, 0.46, 0.9618], ["H", "4a", 0.1379, 0.0825, 0.0064], ["H", "4a", 0.1565, 0.3561, 0.4782], ["H", "4a", 0.1944, 0.2727, 0.8905], ["H", "4a", 0.2542, 0.468, 0.5429], ["H", "4a", 0.2969, 0.0198, 0.6979], ["H", "4a", 0.2993, 0.2728, 0.3665], ["H", "4a", 0.3155, 0.1573, 0.1438], ["H", "4a", 0.3311, 0.1662, 0.8574], ["H", "4a", 0.3375, 0.4093, 0.1535], ["H", "4a", 0.3711, 0.3227, 0.0211], ["H", "4a", 0.3896, 0.3286, 0.6985], ["H", "4a", 0.4527, 0.0443, 0.1884], ["H", "4a", 0.4559, 0.4293, 0.4243], ["O", "4a", 0.3019, 0.4089, 0.738], ["N", "4a", 0.1, 0.03, 0.0474], ["N", "4a", 0.182, 0.4476, 0.2899], ["N", "4a", 0.2478, 0.4903, 0.418], ["N", "4a", 0.438, 0.2773, 0.6795]], "relaxed_in": "r²SCAN+rVV10", "starting_structure": "a measured one from the Crystallography Open Database"}, "ground_state": {"method": "r²SCAN+rVV10", "program": "dft", "energy_above_hull_meV_per_atom": 196, "magnetic_order": "none"}, "notes_on_the_results": {"notes": ["By Löwdin's projections, N1's p orbital along the axis of Vzz holds 1.56 electrons, and the two across it 1.23 each on average; N2's p orbital along the axis of Vzz holds 1.56 electrons, and the two across it 1.12 each on average; N3's p orbital along the axis of Vzz holds 1.54 electrons, and the two across it 1.19 each on average. These counts move charge from anions to cations, so they compare only between sites with like neighbours, and to about 0.03 electron. In our tests such counts followed large changes of a gradient, but not always those of about 10%.", "Where the asymmetry is near 1, Vzz's sign and axis say little."]}, "run_times": {"this_property": ["r²SCAN+rVV10 single point with electric field gradients (80 atoms, 60 k-points): 53 s on 16 vCPUs (Intel Xeon).", "r²SCAN+rVV10 single point (80 atoms, 60 k-points): 81 s on 16 vCPUs (Intel Xeon).", "Together these used 36 vCPU-minutes."]}}